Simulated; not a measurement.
{"formula": "C22H14", "space_group": "P2_1", "property": "point defect", "of": {"defect": "H vacancy", "site_is_one_of": [["H", "2a", -0.0033, 0.1464, 0.3039], ["H", "2a", 0.025, 0.8423, 0.014], ["H", "2a", 0.0728, 0.6465, 0.8721], ["H", "2a", 0.0577, 0.1419, 0.4449], ["H", "2a", 0.1334, 0.1338, 0.6176], ["H", "2a", 0.1845, 0.5275, 0.0838], ["H", "2a", 0.199, 0.129, 0.7595], ["H", "2a", 0.2818, 0.1067, 0.9332], ["H", "2a", 0.3059, 0.3397, 0.2252], ["H", "2a", 0.3739, 0.3242, 0.4008], ["H", "2a", 0.4307, 0.3171, 0.5371], ["H", "2a", 0.4403, 0.7789, 0.9942], ["H", "2a", 0.4847, 0.975, 0.1249], ["H", "2a", 0.4904, 0.8101, 0.2889]]}, "method": {"name": "HSE06 supercell at one k-point, with the atoms held where r²SCAN+rVV10 left them after a search in PBEsol, and corrected for its size", "program": "VASP 6.6.1, with our DFT code for the band gap and the permittivities, and pydefect 0.10.1 for the correction"}, "notes": ["The remaining notes are on the crystal's structure and ground state.", "In a crystal of molecules, the gap in r²SCAN+rVV10 was typically 35 to 45% narrower than by G₀W₀ in our tests."], "caution": "Some of these results are doubtful; see the notes after them.", "values": {"host_band_gap_eV": 2.96, "stable_charges": [0, -1], "transition_levels": [{"charges": "0/-1", "above_valence_band_eV": 2.53, "below_conduction_band_eV": 0.43}]}, "structure": {"cell": {"a": 8.33, "b": 5.948, "c": 13.329, "beta": 89.36}, "sites": [["C", "2a", -0.0002, 0.0104, 0.1569], ["C", "2a", 0.0381, 1.0091, 0.2573], ["C", "2a", 0.0534, 0.8377, 0.0931], ["C", "2a", 0.1269, 1, 0.4712], ["C", "2a", 0.1291, 0.8336, 0.2991], ["C", "2a", 0.1419, 0.6631, 0.1317], ["C", "2a", 0.1702, 0.9957, 0.5698], ["C", "2a", 0.1718, 0.8265, 0.4039], ["C", "2a", 0.1796, 0.656, 0.2345], ["C", "2a", 0.2604, 0.6423, 0.4414], ["C", "2a", 0.2614, 0.817, 0.6099], ["C", "2a", 0.2682, 0.4741, 0.275], ["C", "2a", 0.2682, 0.9846, 0.783], ["C", "2a", 0.3064, 0.467, 0.374], ["C", "2a", 0.3051, 0.6372, 0.5454], ["C", "2a", 0.3082, 0.8129, 0.7141], ["C", "2a", 0.3156, 0.9729, 0.8818], ["C", "2a", 0.3959, 0.4555, 0.585], ["C", "2a", 0.3982, 0.6267, 0.7498], ["C", "2a", 0.4047, 0.7885, 0.9163], ["C", "2a", 0.4408, 0.4507, 0.6827], ["C", "2a", 0.4451, 0.6184, 0.8509], ["H", "2a", -0.0033, 0.1464, 0.3039], ["H", "2a", 0.025, 0.8423, 0.014], ["H", "2a", 0.0728, 0.6465, 0.8721], ["H", "2a", 0.0577, 0.1419, 0.4449], ["H", "2a", 0.1334, 0.1338, 0.6176], ["H", "2a", 0.1845, 0.5275, 0.0838], ["H", "2a", 0.199, 0.129, 0.7595], ["H", "2a", 0.2818, 0.1067, 0.9332], ["H", "2a", 0.3059, 0.3397, 0.2252], ["H", "2a", 0.3739, 0.3242, 0.4008], ["H", "2a", 0.4307, 0.3171, 0.5371], ["H", "2a", 0.4403, 0.7789, 0.9942], ["H", "2a", 0.4847, 0.975, 0.1249], ["H", "2a", 0.4904, 0.8101, 0.2889]], "relaxed_in": "r²SCAN+rVV10", "starting_structure": "a measured one from the Crystallography Open Database"}, "ground_state": {"method": "r²SCAN+rVV10", "program": "our DFT code", "energy_above_hull_meV_per_atom": 135, "magnetic_order": "none"}, "notes_on_the_results": {"notes": ["Charges from +3 to −1 were calculated, in a supercell of 144 atoms whose images lie 10.2 Å apart. There, at one mean-value k-point, away from Γ, VASP relaxed twelve defect structures with PBEsol, and then, with r²SCAN+rVV10, the best at each charge that the defect held. A relaxation stops, often at its first step in the second functional, once it is predicted to gain under 4 meV more in the first or 8 meV in the second, and that gain is counted. One that runs out of steps may have up to 50 meV left. The size correction (after Kumagai and Oba) uses a static permittivity of 2.8 to 4.9 by axis. Of the 14 sites that H has, only three were calculated.", "VASP then ran HSE06 on two of the defect's structures and on the perfect cell, with the atoms held. Those are the states that were stable in r²SCAN or might become so, and the hybrid hasn't tested any other charge. The valence-band top is the perfect cell's highest level, moved by r²SCAN's step from its k-point to the true top, and the gap of 3.0 eV is HSE06's by our DFT code.", "As the Fermi level rises through the gap, the defect's charge goes from 0 to −1. (0/−1) lies 2.53 eV above the valence-band top and 0.43 eV below the conduction-band bottom. No positive state was found to be stable in the gap.", "Counting from the valence-band top, the study from r²SCAN+rVV10's energies, in the same gap, has (0/−1) at 2.49 eV.", "At a charge of 0, with one unpaired electron and 73% of the atoms' spin on one C, its nearest C (at first 1.09 Å away) moves about 0.05 Å outwards. At a charge of −1, its nearest C (at first 1.09 Å away) moves about 0.2 Å inwards.", "It didn't settle on every site, so a lower one may have been missed.", "HSE06 often makes so wide a gap too narrow, by a few tenths of an eV or, in the widest, by over 2 eV, so levels may lie further from one edge or both than is given, and one just inside the true gap may be missed."], "on_the_method": {"known_error": "This sort of defect wasn't checked systematically, but donors' levels deeper than 0.1 eV were 0.3 eV from measured ones on average, and anion vacancies' 0.5 eV."}}, "run_times": {"this_property": ["Our DFT code, r²SCAN single point, 2 runs (72 atoms): 16 s (18 k-points) and 21 s (60 k-points) on 16 vCPUs.", "Our DFT code, r²SCAN single point with band energies, 4 runs (72 atoms): from 16 s (32 k-points, bands at 4 k-points) to 39 s (18 k-points, bands at 23 k-points) on 16 vCPUs, summing to 1.8 min.", "Our DFT code, HSE06 single point with band energies (72 atoms, 18 k-points, bands at 1 k-point): 5.2 min on 32 vCPUs (Intel Xeon).", "Our DFT code, r²SCAN DFPT Γ-point phonons, permittivity and Born charges with their ground state (72 atoms, 24 k-points, further k-points of its own for the field's response): 4.0 min on 16 vCPUs (AMD EPYC).", "pydefect, finite-size charge corrections, 11 runs: 2 to 4 s each on 4 vCPUs, summing to 28 s.", "Its runs, timed or not, include those on the perfect crystal, and the semilocal search for the defect's structures."]}}